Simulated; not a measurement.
{"formula": "C24H32Br6N4Pb", "space_group": "P-1", "property": "electric field gradients and quadrupole couplings", "method": {"name": "r²SCAN+rVV10", "program": "dft", "known_error": "In our tests on 74 crystals, 83 quadrupole couplings of various elements lay typically 10% from the measured ones, and within 25% four times in five, though small ones can be far off."}, "notes": ["The gradients are for atoms at rest. Vzz is the tensor's principal value of largest size. A coupling is the size of eQVzz/h, for the isotope's tabulated quadrupole moment Q (Stone, IAEA, INDC(NDS)-0833, 2021). A site's number counts its element's sites in the structure's order.", "Spin–orbit coupling is left out, which can move the gradients at and beside Pb. In our tests it moved some heavy elements' by next to nothing, and Bi's in Bi₂Se₃ by over half.", "We haven't compared a gradient at Pb with measurement, so the known error doesn't cover it.", "Our tests had no ²H, and no ¹⁴N in a molecule. Where water or a CH₃, NH₃ or NH₄ group turns, a measured coupling is an average, and can be far smaller.", "The remaining notes are on the crystal's structure and ground state.", "Without spin–orbit coupling, the gap in r²SCAN+rVV10 of a halide of Tl or Pb is typically about 10% too narrow."], "caution": "Some of these results are doubtful; see the notes after them.", "structure": {"cell": {"a": 7.968, "b": 8.463, "c": 12.274, "alpha": 80.58, "beta": 79.27, "gamma": 62.71}, "sites": [["N", "2i", 0.2219, 0.5546, 0.7556], ["N", "2i", 0.3828, 0.2501, 0.9517], ["H", "2i", 0.1328, 0.4954, 0.7921], ["H", "2i", 0.1684, 0.6734, 0.7913], ["H", "2i", 0.1603, 0.9364, 0.4375], ["H", "2i", 0.1733, 0.8593, 0.6426], ["H", "2i", 0.1796, 0.7171, 0.3212], ["H", "2i", 0.2375, 0.4132, 0.2991], ["H", "2i", 0.265, 0.2461, 0.7048], ["H", "2i", 0.2401, 0.2866, 0.9498], ["H", "2i", 0.3059, 0.1079, 0.3778], ["H", "2i", 0.3171, 0.0278, 0.583], ["H", "2i", 0.3568, 0.5078, 0.9504], ["H", "2i", 0.4653, 0.1364, 0.9107], ["H", "2i", 0.4094, 0.6578, 0.0872], ["H", "2i", 0.4089, 0.2175, 1.0339], ["H", "2i", 0.4827, 0.3232, 0.7341], ["H", "2i", 0.499, 0.5212, 0.7469], ["Pb", "1a", 0, 0, 0], ["C", "2i", 0.1807, 0.8046, 0.4743], ["C", "2i", 0.1888, 0.7616, 0.5895], ["C", "2i", 0.1935, 0.6814, 0.4093], ["C", "2i", 0.2119, 0.5955, 0.6353], ["C", "2i", 0.2235, 0.5075, 0.4551], ["C", "2i", 0.2335, 0.4606, 0.572], ["C", "2i", 0.247, 0.377, 0.3875], ["C", "2i", 0.2637, 0.2858, 0.6162], ["C", "2i", 0.2827, 0.2068, 0.4321], ["C", "2i", 0.2895, 0.1619, 0.5473], ["C", "2i", 0.4236, 0.4407, 0.7803], ["C", "2i", 0.4411, 0.3929, 0.9025], ["Br", "2i", 0.0592, 0.626, 0.1069], ["Br", "2i", 0.1965, 0.048, 0.1708], ["Br", "2i", 0.3592, 0.8592, 0.8409]], "relaxed_in": "r²SCAN+rVV10", "starting_structure": "a measured one from the Crystallography Open Database"}, "values": {"sites": {"N1": {"Vzz_1e21_V_per_m2": -1.86, "asymmetry": 0.7, "isotope": "14N", "quadrupole_coupling_size_MHz": 0.921, "highest_NQR_line_MHz": 0.852}, "N2": {"Vzz_1e21_V_per_m2": 1.88, "asymmetry": 0.3, "isotope": "14N", "quadrupole_coupling_size_MHz": 0.929, "highest_NQR_line_MHz": 0.766}, "H1": {"Vzz_1e21_V_per_m2": 2.49, "asymmetry": 0.04, "isotope": "2H", "quadrupole_coupling_size_MHz": 0.172, "highest_NQR_line_MHz": 0.13}, "H2": {"Vzz_1e21_V_per_m2": 2.87, "asymmetry": 0.05, "isotope": "2H", "quadrupole_coupling_size_MHz": 0.198, "highest_NQR_line_MHz": 0.151}, "H3": {"Vzz_1e21_V_per_m2": 2.88, "asymmetry": 0.05, "isotope": "2H", "quadrupole_coupling_size_MHz": 0.199, "highest_NQR_line_MHz": 0.152}, "H4": {"Vzz_1e21_V_per_m2": 2.79, "asymmetry": 0.09, "isotope": "2H", "quadrupole_coupling_size_MHz": 0.193, "highest_NQR_line_MHz": 0.149}, "H5": {"Vzz_1e21_V_per_m2": 2.79, "asymmetry": 0.05, "isotope": "2H", "quadrupole_coupling_size_MHz": 0.193, "highest_NQR_line_MHz": 0.147}, "H6": {"Vzz_1e21_V_per_m2": 2.79, "asymmetry": 0.06, "isotope": "2H", "quadrupole_coupling_size_MHz": 0.193, "highest_NQR_line_MHz": 0.148}, "H7": {"Vzz_1e21_V_per_m2": 2.86, "asymmetry": 0.09, "isotope": "2H", "quadrupole_coupling_size_MHz": 0.198, "highest_NQR_line_MHz": 0.153}, "H8": {"Vzz_1e21_V_per_m2": 2.71, "asymmetry": 0.04, "isotope": "2H", "quadrupole_coupling_size_MHz": 0.187, "highest_NQR_line_MHz": 0.143}, "H9": {"Vzz_1e21_V_per_m2": 2.84, "asymmetry": 0.05, "isotope": "2H", "quadrupole_coupling_size_MHz": 0.196, "highest_NQR_line_MHz": 0.15}, "H10": {"Vzz_1e21_V_per_m2": 2.89, "asymmetry": 0.05, "isotope": "2H", "quadrupole_coupling_size_MHz": 0.199, "highest_NQR_line_MHz": 0.152}, "H11": {"Vzz_1e21_V_per_m2": 2.62, "asymmetry": 0.04, "isotope": "2H", "quadrupole_coupling_size_MHz": 0.181, "highest_NQR_line_MHz": 0.138}, "H12": {"Vzz_1e21_V_per_m2": 2.87, "asymmetry": 0.04, "isotope": "2H", "quadrupole_coupling_size_MHz": 0.198, "highest_NQR_line_MHz": 0.151}, "H13": {"Vzz_1e21_V_per_m2": 2.63, "asymmetry": 0.07, "isotope": "2H", "quadrupole_coupling_size_MHz": 0.182, "highest_NQR_line_MHz": 0.14}, "H14": {"Vzz_1e21_V_per_m2": 2.75, "asymmetry": 0.04, "isotope": "2H", "quadrupole_coupling_size_MHz": 0.19, "highest_NQR_line_MHz": 0.144}, "H15": {"Vzz_1e21_V_per_m2": 2.64, "asymmetry": 0.07, "isotope": "2H", "quadrupole_coupling_size_MHz": 0.182, "highest_NQR_line_MHz": 0.14}, "H16": {"Vzz_1e21_V_per_m2": 2.65, "asymmetry": 0.09, "isotope": "2H", "quadrupole_coupling_size_MHz": 0.183, "highest_NQR_line_MHz": 0.142}, "Pb": {"Vzz_1e21_V_per_m2": 13.2, "asymmetry": 0.23}, "C1": {"Vzz_1e21_V_per_m2": 2.84, "asymmetry": 0.27}, "C2": {"Vzz_1e21_V_per_m2": 2.85, "asymmetry": 0.12}, "C3": {"Vzz_1e21_V_per_m2": 3.19, "asymmetry": 0.22}, "C4": {"Vzz_1e21_V_per_m2": 3.15, "asymmetry": 0.93}, "C5": {"Vzz_1e21_V_per_m2": 2.79, "asymmetry": 0.26}, "C6": {"Vzz_1e21_V_per_m2": 2.39, "asymmetry": 0.3}, "C7": {"Vzz_1e21_V_per_m2": 3.08, "asymmetry": 0.28}, "C8": {"Vzz_1e21_V_per_m2": 2.46, "asymmetry": 0.37}, "C9": {"Vzz_1e21_V_per_m2": 3.21, "asymmetry": 0.14}, "C10": {"Vzz_1e21_V_per_m2": 3.27, "asymmetry": 0.08}, "C11": {"Vzz_1e21_V_per_m2": 4.21, "asymmetry": 0.3}, "C12": {"Vzz_1e21_V_per_m2": 3.94, "asymmetry": 0.39}, "Br1": {"Vzz_1e21_V_per_m2": 10.8, "asymmetry": 0.88, "Vzz_axis": "at 21° to the line to its nearest atom, an H", "isotope": "79Br", "quadrupole_coupling_size_MHz": 80.5, "highest_NQR_line_MHz": 45.2}, "Br2": {"Vzz_1e21_V_per_m2": 7.92, "asymmetry": 0.94, "Vzz_axis": "at 77° to the line to its nearest atom, an H", "isotope": "79Br", "quadrupole_coupling_size_MHz": 59.1, "highest_NQR_line_MHz": 33.6}, "Br3": {"Vzz_1e21_V_per_m2": 7.01, "asymmetry": 0.65, "Vzz_axis": "at 79° to the line to its nearest atom, an H", "isotope": "79Br", "quadrupole_coupling_size_MHz": 52.3, "highest_NQR_line_MHz": 28.0}}}, "ground_state": {"method": "r²SCAN+rVV10", "program": "dft", "energy_above_hull_meV_per_atom": 131, "magnetic_order": "none"}, "notes_on_the_results": {"notes": ["By Löwdin's projections, Br1's p orbital along the axis of Vzz holds 1.78 electrons, and the two across it 1.90 each on average; Br2's p orbital along the axis of Vzz holds 1.79 electrons, and the two across it 1.92 each on average; Br3's p orbital along the axis of Vzz holds 1.79 electrons, and the two across it 1.91 each on average. These counts move charge from anions to cations, so they compare only between sites with like neighbours, and to about 0.03 electron. In our tests an imbalance of under 0.2 electron followed the gradient poorly.", "Where the asymmetry is near 1, Vzz's sign and axis say little."]}, "run_times": {"this_property": ["r²SCAN+rVV10 single point with electric field gradients (67 atoms, 75 k-points): 59 s on 16 vCPUs (Intel Xeon).", "r²SCAN+rVV10 single point (67 atoms, 75 k-points): 59 s on 16 vCPUs (Intel Xeon).", "Together these used 31 vCPU-minutes."]}}